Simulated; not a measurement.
{"formula": "USe2Cl2", "space_group": "C2/m", "property": "Bader charges", "method": {"name": "r²SCAN+rVV10, with Bader's analysis of the density", "program": "our DFT code", "known_error": "In our tests on over 100 crystals, our DFT code's and VASP's mean charges of an element differed by 0.01 e in the median, and by about 0.3 e at most, in perchlorates, where our DFT code's match a calculation with all the electrons."}, "notes": ["A Bader charge is not an oxidation state: in a salt it's usually smaller, and in an alloy it also counts how the atoms share the space.", "Our own script averages the atoms' charges, and gives any maximum of the density on a bond between two like atoms of a non-metal or metalloid to those atoms.", "The values leave out spin–orbit coupling.", "The remaining notes are on the crystal's structure and ground state.", "A partly filled 5f shell has several states in r²SCAN, and a calculation can end in one that is up to 0.1 eV per atom above the lowest, with another gap and another ranking of the magnetic orders.", "The ground state's moments on uranium are the spins alone, without the orbital moments that spin–orbit coupling brings. The real moments on uranium, and their order, may be quite different, or they may vanish.", "r²SCAN puts the filled 5f levels of uranium too high and the empty ones too low, so the real gap may be much wider than r²SCAN's, as it was by 1.5 to 2 eV in our tests of three dioxides.", "r²SCAN+rVV10 can choose the wrong magnetic order, or give one to a crystal that really has none."], "structure": {"cell": {"a": 6.82, "b": 13.014, "c": 6.811, "beta": 112.08}, "sites": [["U", "4g", 0, 0.1487, 0], ["Se", "4i", 0.1419, 0, 0.3467], ["Se", "4i", 0.3461, 0, 0.1377], ["Cl", "8j", 0.2751, 0.2895, 0.2469]], "relaxed_in": "r²SCAN+rVV10", "starting_structure": "a calculated one from the Open Quantum Materials Database"}, "values": {"mean_charges_e": {"U": 2.14, "Se": -0.42, "Cl": -0.65}, "mean_basin_volumes_Å3": {"U": 19.0, "Se": 30.9, "Cl": 29.1}}, "ground_state": {"method": "r²SCAN+rVV10", "program": "our DFT code", "energy_above_hull_meV_per_atom": 0, "magnetic_order": "antiferromagnetic"}, "run_times": {"this_property": ["Our DFT code, r²SCAN+rVV10 single point with Bader charges (20 atoms, 80 k-points, spin-polarised): 3.4 min on 16 vCPUs (Intel Xeon)."]}}